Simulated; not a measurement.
{"formula": "MnFeAl2", "space_group": "Cmmm", "property": "electric field gradients and quadrupole couplings", "method": {"name": "r²SCAN", "program": "dft", "known_error": "In our tests on 74 crystals, none a known magnet or with a U, 83 quadrupole couplings lay typically 10% from the measured ones, but small ones can be far off, and in four salts with nearly degenerate d orbitals Fe's Mössbauer splittings were mostly 1.6 to 3 times too large."}, "notes": ["The gradients are for atoms at rest. Vzz is the tensor's principal value of largest size. A coupling is the size of eQVzz/h, for the isotope's tabulated quadrupole moment Q (Stone, IAEA, INDC(NDS)-0833, 2021).", "The gradients are those of the magnetic state, whose order, uneven filling of the orbitals or slight distortion can give a site a gradient or an asymmetry that the structure's symmetry forbids. Where it makes a site's atoms differ, the largest is given. An NQR line leaves out the hyperfine field of that order, which would split it.", "The remaining notes are on the crystal's structure and ground state.", "r²SCAN puts the magnetic metals Cr, Fe and Co too low in energy beside many of their compounds, so one that has been made can seem unstable, most of all where that element is among its competing phases.", "r²SCAN can give a metal moments that are too large, or that the real one lacks, and can choose the wrong order."], "caution": "Some of these results are doubtful; see the notes after them.", "structure": {"cell": {"a": 5.383, "b": 7.343, "c": 2.707}, "sites": [["Mn", "2a", 0, 0, 0], ["Fe", "2b", 0.5, 0, 0], ["Al", "4f", 0.25, 0.25, 0.5]], "relaxed_in": "r²SCAN", "starting_structure": "a calculated one from the Alexandria database"}, "values": {"sites": {"Mn": {"Vzz_1e21_V_per_m2": 4.9, "asymmetry": 0.12, "isotope": "55Mn", "quadrupole_coupling_size_MHz": 39.1, "highest_NQR_line_MHz": 11.7}, "Fe": {"Vzz_1e21_V_per_m2": -3.19, "asymmetry": 0.36}, "Al": {"Vzz_1e21_V_per_m2": -0.85, "asymmetry": 0.06, "Vzz_axis": "at 40° to its shortest bond (to Mn)", "isotope": "27Al", "quadrupole_coupling_size_MHz": 3.02, "highest_NQR_line_MHz": 0.904}}}, "ground_state": {"method": "r²SCAN", "program": "dft", "energy_above_hull_meV_per_atom": 4, "magnetic_order": "antiferromagnetic"}, "notes_on_the_results": {"notes": ["Among the atoms of Al, Vzz lies along 2 different directions.", "By Löwdin's projections, Al's p orbital along the axis of Vzz holds 0.96 electrons, and the two across it 0.81 each on average. These counts move charge from anions to cations, so they compare only between sites with like neighbours, and to about 0.03 electron. In our tests an imbalance of under 0.2 electron followed the gradient poorly.", "At Mn and Fe, a coarser mesh of k-points may change the gradient by up to a quarter, or by 0.04 × 10²¹ V/m² where it is small."]}, "run_times": {"this_property": ["r²SCAN single point with electric field gradients, 2 runs (8 atoms, spin-polarised): 27 s (1,820 k-points) and 58 s (3,696 k-points) on 16 vCPUs (AMD EPYC).", "r²SCAN single point (8 atoms, 840 k-points, spin-polarised): 24 s on 16 vCPUs (AMD EPYC).", "Together these used 29 vCPU-minutes."]}}